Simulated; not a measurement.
{"formula": "CaIr3Si7", "space_group": "R-3c", "property": "dilute substitutional solute", "of": {"solute": "P"}, "method": {"name": "r²SCAN supercell, relaxed in a fixed cell and corrected for its strain", "program": "dft", "known_error": "In pure non-magnetic metals, plain r²SCAN missed 22 measured heats of solution by 0.13 eV on average and up to 0.5, 32 changes of volume by 0.6 Å³ and up to 3.8, with transition metals' the worst, and 18 bindings with a vacancy by 0.07 eV and up to 0.2, and all three heats at saturation were 0.3 to 0.7 eV too high; no compound was checked."}, "notes": ["One atom of P took the place of one of Si or Ir or Ca in a supercell of 88 atoms that repeats every 11.0 Å, and the atoms were relaxed in the fixed cell. Each of four unlike sites was calculated.", "An element's sites are numbered in the order in which the structure lists them.", "The values leave out spin–orbit coupling."], "caution": "Some of these results are doubtful; see the notes after them.", "values": {"replaces": "Si", "site": ["Si", "36f", 0.0129, 0.2016, 0.1372], "heat_of_solution_from_its_element_eV": -0.15, "chemical_potential_of_the_replaced_atom_for_that_heat_from_its_element_eV": -0.13, "heat_of_solution_at_saturation_eV": 0.82, "change_of_volume_Å3_per_solute_atom": -0.4}, "structure": {"cell": {"a": 7.601, "c": 20.002}, "sites": [["Ca", "6b", 0, 0, 0], ["Ir", "18e", 0.3206, 0, 0.25], ["Si", "6a", 0, 0, 0.25], ["Si", "36f", 0.0129, 0.2016, 0.1372]], "relaxed_in": "r²SCAN", "starting_structure": "a calculated one from the Materials Project"}, "ground_state": {"method": "r²SCAN", "program": "dft", "energy_above_hull_meV_per_atom": 0, "magnetic_order": "none"}, "notes_on_the_results": {"notes": ["Its heat of solution on Si2 is −0.15 eV, counted from black P (space group Cmce; measured enthalpies usually start from red P or else from white P, which lies higher), so dissolving it gives off heat. That is for the growth of the host that favours the solute most, with a chemical potential, counted from the element at 0 K, of −0.13 eV for Si, in equilibrium with solid Ir₃Si₅ from the Materials Project and solid CaIr₂Si₂ (structure by analogy). The heat would be 0.05 eV on Si1, 1.43 eV on Ir and 1.49 eV on Ca, in the growth that favours each. So those differences needn't be site preferences. The P prefers the site of Si2 to that of Ca by 1.91 eV where the host is grown poorest in Si, the site of Si2 to that of Ir by 1.45 eV where it is poorest in Ir, and the site of Si2 to that of Ca by 1.51 eV where it is poorest in Ca. At saturation the heat on Si2 is 0.82 eV, with chemical potentials, counted from the elements at 0 K, of −0.84 eV for P and 0.00 eV for Si, in equilibrium with solid Ir₃Si₅ from the Materials Project and solid Ca₃Si₂P₄ from the Materials Project. The higher the heat at saturation, the less dissolves.", "With the P on Si2, relaxing moves the nearest atoms: 3 Ir by 0.02 Å inwards on average; 5 Si by 0.04 Å outwards on average. The P ends 0.10 Å off the site, and as nearest neighbours has 3 Ir at 2.42 to 2.53 Å and 5 Si at 2.51 to 2.86 Å. By the cell's stress and the host's bulk modulus, each atom of P would shrink the crystal by 0.4 Å³, or 3% of a mean atom's volume. This state has no moments, and no run started with one on the solute.", "On Si1 the P would change the volume by −0.8 Å³, and has 3 Ir at 2.39 Å and 6 Si at 2.74 Å. On Ir it would change the volume by +6.5 Å³, and has 7 Si at 2.28 to 2.92 Å. On Ca it would change the volume by −1.9 Å³, ends 0.90 Å off the site, and has 3 Ir at 2.48 to 2.59 Å and 3 Si at 2.49 to 2.81 Å.", "No site between the atoms was calculated. Each cell was relaxed again after the P had been pushed 0.3 Å off its place, so that no symmetry could hold it. That lowered the cell's energy by 0.80 eV for the lone P on Ca, and the results above are for that form. A lower form may still have been missed. Zero-point motion and the entropy of vibrations are left out."]}, "run_times": {"this_property": ["Choice of a supercell: 3 s on 16 vCPUs (AMD EPYC).", "r²SCAN single point, 13 runs: from 10 s (22 atoms, 432 k-points) to 6.2 min (88 atoms, 108 k-points) on 16 vCPUs (AMD EPYC), summing to 30 min.", "r²SCAN relaxation in a fixed cell, 13 runs (88 atoms, 3×3×3 k-mesh): from 30 s (4 steps) to 2.8 min (7 steps) on 16 vCPUs (AMD EPYC), summing to 23 min.", "Together these used 14 vCPU-hours.", "Its runs, timed or not, include those on the perfect crystal, but not any shared ones behind its elements' energies and its competing phases."]}}